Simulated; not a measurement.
{"material": "Ti(0001) on CaF₂(111) (fluorite structure)", "family": "metal films on oxides and halides", "design": {"metal": "Ti(0001)", "substrate": "CaF2(111)"}, "interface": "Ti(0001) on CaF₂(111) (fluorite structure)", "metal_structure": "hcp", "model": "A clean film on a clean face, at 0 K. It is strained to a common cell with at least six of its atoms to a layer, and never to a smaller one or a multiple of that, even where the two lattices match, so it usually meets the face at many different sites. The work of adhesion is the work to part them, or twice the metal's surface energy if that is less. The contact angle follows from it by the Young–Dupré equation.", "method": "r²SCAN+rVV10 with PAW at 450 eV, in the DFT code. The learned potential PET-MAD searched for the face's reconstruction and the film's placing, and DFT relaxed the lowest that it found, with the ceramic's lower half held and the film's outer layers rigid. There is no dipole correction. Each material's crystal and surface energy, and an insulator's band edges, were calculated once beforehand, and aren't among this design's timed runs.", "check_against_measurements": {"summary": "The work of adhesion was compared with published wetting, mostly read at second hand (Harding 1970, Ogino 1973, Li 1992, Gladkikh 2015, and others). Nearly all is of liquid drops, whose works were divided by 0.78, the median ratio of the liquids' measured tensions to the calculated surface energies. On 46 pairs, changes were 0.73 J/m² off, against 0.84 for predicting none, but changes of substrate alone were no better than predicting none, and Fe, Co and Ni on silica came out about 1 J/m² too low. So the least change is supported only for a change of metal. A single contact angle, fitted to all pairs, does better, at 0.60. Pairs that reacted in the laboratory were left out, though some are allowed here, such as Ti on MgO. The angle was not scored, and the height and the barrier are unchecked. Three pairs that were found later, on Y₂O₃ and BaTiO₃, were missed by 0.4 to 0.6 J/m², and leave those figures nearly as they are. Only 16 of the listed crystals were compared, so the rest are unchecked, as are films of Sb, Bi and compounds.", "properties": {"work of adhesion": {"bar": "missed, with an error in a change of 0.73 J/m² where at most 0.45 was allowed, and 73% of signs right where 80% were needed", "least_change_taken_as_resolved": "0.8 J/m²"}}, "failed": {"a work of adhesion's change between two substrates": "an error in a change of 0.68 J/m², against a bar of 0.45 and 0.60 for predicting no change"}}, "work_of_adhesion_J_per_m2": 0.84, "work_to_part_J_per_m2": 0.84, "work_to_part_before_sides_relax_J_per_m2": 1.32, "work_to_part_by_PET_MAD_J_per_m2": 0.91, "contact_angle_degrees": 131, "metal_surface_energy_J_per_m2": 2.4, "ceramic_surface_energy_mean_of_both_faces_J_per_m2": 0.6, "first_layer_above_highest_ceramic_atom_angstrom": 2.29, "first_layer_to_nearest_ceramic_atom": {"Ti–F": {"least_angstrom": 2.1, "mean_angstrom": 2.68}, "Ti–Ca": {"least_angstrom": 3.35, "mean_angstrom": 3.53}}, "area_angstrom2": 88.9, "film_principal_strains": [-0.001, -0.001], "angle_as_laid_between_film_shortest_in_plane_bond_and_face_shortest_repeat_degrees": 10.9, "k_mesh": [3, 3, 1], "electron_barrier_with_HSE06_edges_eV": 2.46, "ceramic_HSE06_gap_on_its_mesh_eV": 9.53, "barrier_range_over_the_middle_atoms_eV": 0.51, "barrier_definition": "The bulk's HSE06 conduction edge, lined up on the electrostatic potential at the slab's middle atoms, less the slab's r²SCAN+rVV10 Fermi level. The range is the span of those atoms' line-ups. That span is between single sites of a thin, relaxed slab, and isn't the mean's error. In 101 test designs the innermost atoms alone moved the mean by at most about 0.25 eV.", "bulk_HSE06_and_r2SCAN_edges_seconds_on_16_CPUs": 4, "structure_relaxed_by_PET_MAD": {"cell_angstrom": [[-9.574, 3.317, 0.0], [-7.66, -6.633, 0.0], [0.0, 0.0, 28.385]], "elements": ["F", "F", "F", "F", "F", "F", "F", "Ca", "Ca", "Ca", "Ca", "Ca", "Ca", "Ca", "F", "F", "F", "F", "F", "F", "F", "F", "F", "F", "F", "F", "F", "F", "Ca", "Ca", "Ca", "Ca", "Ca", "Ca", "Ca", "F", "F", "F", "F", "F", "F", "F", "F", "F", "F", "F", "F", "F", "F", "Ca", "Ca", "Ca", "Ca", "Ca", "Ca", "Ca", "F", "F", "F", "F", "F", "F", "F", "Ti", "Ti", "Ti", "Ti", "Ti", "Ti", "Ti", "Ti", "Ti", "Ti", "Ti", "Ti", "Ti", "Ti", "Ti", "Ti", "Ti", "Ti", "Ti", "Ti", "Ti", "Ti", "Ti", "Ti", "Ti", "Ti", "Ti", "Ti", "Ti", "Ti", "Ti", "Ti", "Ti", "Ti", "Ti", "Ti", "Ti", "Ti", "Ti", "Ti", "Ti", "Ti", "Ti", "Ti", "Ti", "Ti", "Ti", "Ti"], "positions_angstrom": [[-9.57, -1.105, 5.5], [-7.655, 2.212, 5.5], [-5.74, -1.105, 5.5], [-11.485, -4.422, 5.5], [-1.91, -1.105, 5.5], [-7.655, -4.422, 5.5], [-13.4, -1.105, 5.5], [-11.488, -2.213, 6.313], [-9.573, 1.104, 6.313], [-7.658, -2.213, 6.313], [-5.743, 1.104, 6.313], [-3.828, -2.213, 6.313], [-9.573, -5.53, 6.313], [-15.318, -2.213, 6.313], [-13.402, -3.317, 7.116], [-11.487, -0.0, 7.116], [-9.572, -3.317, 7.116], [-7.657, -0.0, 7.116], [-5.742, -3.317, 7.116], [-3.827, -0.0, 7.116], [-17.232, -3.317, 7.116], [-11.489, -2.211, 8.659], [-9.574, 1.105, 8.659], [-7.659, -2.211, 8.659], [-5.744, 1.105, 8.659], [-3.829, -2.211, 8.659], [-9.574, -5.528, 8.659], [-15.319, -2.211, 8.659], [-13.404, -3.317, 9.454], [-11.489, 0.0, 9.454], [-9.574, -3.317, 9.454], [-7.66, 0.0, 9.454], [-5.745, -3.317, 9.454], [-3.83, 0.0, 9.454], [0.0, 0.0, 9.454], [-9.635, -1.103, 10.39], [-7.692, 2.215, 10.274], [-5.73, -1.136, 10.273], [-11.474, -4.392, 10.275], [-1.882, -1.156, 10.393], [-7.665, -4.422, 10.416], [-13.375, -1.048, 10.393], [-13.449, -3.299, 11.819], [-11.491, -0.002, 12.235], [-9.565, -3.286, 12.04], [-7.647, -0.036, 11.812], [-5.735, -3.346, 12.042], [-3.804, 0.038, 11.812], [-9.61, 3.326, 12.042], [-9.537, -1.127, 12.736], [-7.631, 2.152, 12.516], [-5.706, -1.044, 12.515], [-11.568, -4.412, 12.521], [-1.908, -1.058, 12.748], [-7.669, -4.421, 12.87], [-13.449, -1.116, 12.755], [-11.788, -2.451, 13.66], [-9.233, 0.979, 13.63], [-7.428, -2.047, 13.59], [-5.752, 1.11, 13.439], [-3.89, -1.84, 13.629], [-9.836, -5.406, 13.592], [-15.303, -2.499, 13.603], [-13.398, -5.54, 15.601], [-16.373, -5.896, 15.622], [-17.178, -8.755, 16.244], [-18.281, -3.868, 16.25], [-19.166, -6.637, 16.082], [-19.933, -9.427, 15.645], [-21.193, -4.59, 15.618], [-21.991, -7.27, 16.257], [-15.221, -3.029, 15.611], [-24.246, -5.012, 15.602], [-24.907, -7.734, 16.332], [-19.931, -1.934, 15.612], [-13.718, -3.846, 18.004], [-16.518, -4.377, 18.142], [-17.54, -6.974, 18.212], [-18.622, -2.16, 18.31], [-19.686, -5.04, 18.209], [-20.279, -7.866, 18.22], [-21.394, -2.789, 18.009], [-22.45, -5.461, 18.129], [-23.303, -8.399, 18.309], [-14.736, -6.625, 18.005], [-25.141, -6.02, 18.311], [-18.526, -10.046, 18.119], [-13.414, -5.524, 20.572], [-16.286, -6.077, 20.572], [-17.244, -8.841, 20.572], [-18.201, -3.866, 20.572], [-19.159, -6.63, 20.572], [-20.116, -9.394, 20.572], [-21.074, -4.418, 20.572], [-22.031, -7.182, 20.572], [-15.329, -3.313, 20.572], [-23.946, -4.971, 20.572], [-24.904, -7.735, 20.572], [-20.116, -1.655, 20.572], [-13.733, -3.866, 22.885], [-16.606, -4.418, 22.885], [-17.563, -7.182, 22.885], [-18.52, -2.207, 22.885], [-19.478, -4.971, 22.885], [-20.435, -7.735, 22.885], [-21.393, -2.76, 22.885], [-22.35, -5.524, 22.885], [-23.308, -8.288, 22.885], [-14.691, -6.63, 22.885], [-25.223, -6.077, 22.885], [-18.52, -9.946, 22.885]]}, "structure_relaxed_by_DFT": {"cell_angstrom": [[-9.574, 3.317, 0.0], [-7.66, -6.633, 0.0], [0.0, 0.0, 28.385]], "elements": ["F", "F", "F", "F", "F", "F", "F", "Ca", "Ca", "Ca", "Ca", "Ca", "Ca", "Ca", "F", "F", "F", "F", "F", "F", "F", "F", "F", "F", "F", "F", "F", "F", "Ca", "Ca", "Ca", "Ca", "Ca", "Ca", "Ca", "F", "F", "F", "F", "F", "F", "F", "F", "F", "F", "F", "F", "F", "F", "Ca", "Ca", "Ca", "Ca", "Ca", "Ca", "Ca", "F", "F", "F", "F", "F", "F", "F", "Ti", "Ti", "Ti", "Ti", "Ti", "Ti", "Ti", "Ti", "Ti", "Ti", "Ti", "Ti", "Ti", "Ti", "Ti", "Ti", "Ti", "Ti", "Ti", "Ti", "Ti", "Ti", "Ti", "Ti", "Ti", "Ti", "Ti", "Ti", "Ti", "Ti", "Ti", "Ti", "Ti", "Ti", "Ti", "Ti", "Ti", "Ti", "Ti", "Ti", "Ti", "Ti", "Ti", "Ti", "Ti", "Ti", "Ti", "Ti"], "positions_angstrom": [[-9.57, -1.105, 5.5], [-7.655, 2.212, 5.5], [-5.74, -1.105, 5.5], [-11.485, -4.422, 5.5], [-1.91, -1.105, 5.5], [-7.655, -4.422, 5.5], [-13.4, -1.105, 5.5], [-11.488, -2.213, 6.313], [-9.573, 1.104, 6.313], [-7.658, -2.213, 6.313], [-5.743, 1.104, 6.313], [-3.828, -2.213, 6.313], [-9.573, -5.53, 6.313], [-15.318, -2.213, 6.313], [-13.402, -3.317, 7.116], [-11.487, -0.0, 7.116], [-9.572, -3.317, 7.116], [-7.657, -0.0, 7.116], [-5.742, -3.317, 7.116], [-3.827, -0.0, 7.116], [-17.232, -3.317, 7.116], [-11.489, -2.211, 8.659], [-9.574, 1.105, 8.659], [-7.659, -2.211, 8.659], [-5.744, 1.105, 8.659], [-3.829, -2.211, 8.659], [-9.574, -5.528, 8.659], [-15.319, -2.211, 8.659], [-13.404, -3.317, 9.454], [-11.489, 0.0, 9.454], [-9.574, -3.317, 9.454], [-7.66, 0.0, 9.454], [-5.745, -3.317, 9.454], [-3.83, 0.0, 9.454], [0.0, 0.0, 9.454], [-9.619, -1.117, 10.297], [-7.678, 2.209, 10.202], [-5.734, -1.121, 10.198], [-11.483, -4.404, 10.201], [-1.883, -1.139, 10.296], [-7.659, -4.422, 10.302], [-13.392, -1.064, 10.297], [-13.437, -3.303, 11.732], [-11.492, -0.0, 11.999], [-9.55, -3.32, 11.881], [-7.658, -0.036, 11.728], [-5.757, -3.336, 11.881], [-3.801, 0.02, 11.726], [-9.585, 3.338, 11.884], [-9.596, -1.177, 12.71], [-7.624, 2.16, 12.48], [-5.72, -1.053, 12.468], [-11.552, -4.428, 12.475], [-1.845, -1.089, 12.712], [-7.66, -4.423, 12.789], [-13.455, -1.056, 12.712], [-11.71, -2.381, 13.461], [-9.312, 0.992, 13.457], [-7.503, -2.025, 13.468], [-5.741, 1.091, 13.298], [-3.874, -1.915, 13.465], [-9.812, -5.489, 13.464], [-15.241, -2.43, 13.467], [-13.418, -5.506, 15.503], [-16.397, -5.749, 15.477], [-17.215, -8.815, 16.181], [-18.25, -3.872, 16.185], [-19.152, -6.631, 15.994], [-19.766, -9.469, 15.48], [-21.27, -4.691, 15.489], [-22.001, -7.229, 16.182], [-15.111, -3.018, 15.489], [-24.312, -4.96, 15.497], [-24.895, -7.74, 16.173], [-19.937, -1.976, 15.486], [-13.701, -3.826, 17.922], [-16.453, -4.406, 18.036], [-17.499, -6.957, 18.093], [-18.616, -2.126, 18.187], [-19.7, -5.043, 18.1], [-20.259, -7.902, 18.095], [-21.365, -2.804, 17.914], [-22.434, -5.405, 18.031], [-23.326, -8.418, 18.189], [-14.732, -6.627, 17.919], [-25.094, -6.033, 18.186], [-18.575, -10.084, 18.04], [-13.408, -5.528, 20.44], [-16.281, -6.081, 20.44], [-17.238, -8.845, 20.44], [-18.196, -3.87, 20.44], [-19.153, -6.634, 20.44], [-20.111, -9.398, 20.44], [-21.068, -4.422, 20.44], [-22.026, -7.186, 20.44], [-15.323, -3.317, 20.44], [-23.94, -4.975, 20.44], [-24.898, -7.739, 20.44], [-20.111, -1.659, 20.44], [-13.728, -3.87, 22.754], [-16.6, -4.422, 22.754], [-17.557, -7.186, 22.754], [-18.515, -2.211, 22.754], [-19.472, -4.975, 22.754], [-20.43, -7.739, 22.754], [-21.387, -2.764, 22.754], [-22.345, -5.528, 22.754], [-23.302, -8.292, 22.754], [-14.685, -6.634, 22.754], [-25.217, -6.081, 22.754], [-18.515, -9.95, 22.754]]}, "run_times": ["search of a film's placings with PET-MAD (111 atoms): 81 s on 16 vCPUs (Intel Xeon).", "r²SCAN+rVV10 relaxation of a slab, 5 runs (48 to 111 atoms): 38 to 1,793 s each on 16 vCPUs (AMD EPYC, Intel Xeon).", "r²SCAN+rVV10 levels of a slab (111 atoms): 62 s on 16 vCPUs (AMD EPYC)."]}